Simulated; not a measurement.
{"formula": "Ag2InAlTe4", "space_group": "I-4", "property": "point defect", "of": {"defect": "Ag vacancy", "site": ["Ag", "2c", 0, 0.5, 0.25]}, "method": {"name": "r²SCAN+rVV10 supercell at one k-point, searched from several starting structures in PBEsol, corrected for its size, and set against HSE06's band edges", "program": "VASP 6.6.1, with our DFT code for the band edges and the permittivity, and pydefect 0.10.1 for the correction", "known_error": "This sort of defect wasn't checked systematically, but donors' levels deeper than 0.1 eV were 0.4 eV from measured ones on average, and anion vacancies' 0.6 eV; formation energies were 0.5 eV off for Schottky and Frenkel pairs, nearly all in halides, and a like calculation of neutral oxygen vacancies was 0.8 eV off."}, "notes": ["Charges from +1 to −1 were calculated, in a supercell of 48 atoms whose images lie 11.9 Å apart. There, at one mean-value k-point, away from Γ, VASP relaxed seven defect structures with PBEsol, and then, with r²SCAN+rVV10, the best at each charge that the defect held. A relaxation stops, often at its first step in the second functional, once it is predicted to gain under 4 meV more in the first or 8 meV in the second, and that gain is counted. One that runs out of steps may have up to 50 meV left. The size correction (after Kumagai and Oba) uses a static permittivity of 10.6 to 10.9 by axis. Of two sites it is on the one that is lowest at a charge of −1, by 0.03 eV in PBEsol. Its other charges were started only there, and on another site its levels may differ.", "The remaining notes are on the crystal's structure and ground state.", "r²SCAN+rVV10 puts Cu's and Ag's filled d levels too high, so such a compound's gap is typically 0.6 to 1.1 eV too narrow, and can close.", "With spin–orbit coupling a gap in r²SCAN+rVV10 is usually too narrow, so it needn't be nearer the real one than the gap without."], "values": {"host_band_gap_eV": 1.52, "stable_charges": [0, -1], "transition_levels": [{"charges": "0/-1", "above_valence_band_eV": 0.05, "below_conduction_band_eV": 1.48, "kind": "shallow acceptor"}], "formation_energy_with_fermi_level_at_valence_band_top_eV": {"0": 0.65, "-1": 0.7}, "formation_energy_with_fermi_level_in_mid_gap_eV": -0.06, "growth_for_these_energies": {"favours_the_defect": "most", "chemical_potentials_from_elements_at_0_K_eV": {"Ag": -0.24}, "in_equilibrium_with": ["elemental Te", "solid AgAlTe₂ from the Materials Project", "solid AgIn₅Te₈ from the Materials Project"]}, "opposite_growth": {"chemical_potentials_from_elements_at_0_K_eV": {"Ag": 0.0}, "in_equilibrium_with": ["elemental Ag"], "adds_to_formation_energy_eV": 0.24}}, "structure": {"cell": {"a": 6.407, "c": 12.401}, "sites": [["Ag", "2a", 0, 0, 0], ["Ag", "2c", 0, 0.5, 0.25], ["In", "2b", 0, 0, 0.5], ["Al", "2d", 0, 0.5, 0.75], ["Te", "8g", 0.2374, 0.2584, 0.8693]], "relaxed_in": "r²SCAN+rVV10", "starting_structure": "a calculated one, made by putting other elements into a structure from the Materials Project or the Crystallography Open Database and relaxing it with the learned potential PET-OMat"}, "ground_state": {"method": "r²SCAN+rVV10", "program": "our DFT code", "energy_above_hull_meV_per_atom": 0, "magnetic_order": "none"}, "notes_on_the_results": {"notes": ["Aligned by the mean electrostatic potential, HSE06's valence-band top lies 0.29 eV below r²SCAN+rVV10's, and its conduction-band bottom 0.15 eV above r²SCAN+rVV10's, whose gap is 1.08 eV with the supercell's settings. These values leave out spin–orbit coupling, which narrows the ground state's gap by 0.18 eV. Unless it is said below, a deep level stays put while those edges move, so its depth changes by that edge's shift.", "The level (0/−1) is shallow: no deeper state of its hole was found by a search that began in PBEsol, and a hydrogen-like model with a calculated band mass of 0.38 free-electron masses binds it by roughly 0.046 eV.", "At a charge of −1, its 4 nearest Te (at first 2.79 Å away) move about 0.2 Å inwards.", "With the Fermi level less than 0.83 eV below the conduction-band bottom its energy is below zero, so it would form until it had pushed the Fermi level back."]}, "run_times": {"this_property": ["Our DFT code, r²SCAN single point, 2 runs (8 atoms): 15 s (36 k-points) and 30 s (144 k-points) on 4 vCPUs (Intel Xeon).", "Our DFT code, r²SCAN single point with band energies, 3 runs (8 atoms): from 8 s (36 k-points, bands at 3 k-points) to 37 s (36 k-points, bands at 49 k-points) on 4 vCPUs, summing to 64 s.", "Our DFT code, HSE06 single point with band energies (8 atoms, 75 k-points, bands at 3 k-points): 99 s on 16 vCPUs (AMD EPYC).", "Our DFT code, r²SCAN DFPT Γ-point phonons, permittivity and Born charges with their ground state (8 atoms, 5×5×5 k-mesh, 7×7×7 k-mesh for the density and further k-points of its own for the field's response): 2.3 min on 16 vCPUs (AMD EPYC).", "pydefect, finite-size charge corrections, 6 runs: 2 to 3 s each on 4 vCPUs (AMD EPYC), summing to 14 s.", "Its runs, timed or not, include those on the perfect crystal, and any on an element, but not those behind its hull of competing phases."]}}